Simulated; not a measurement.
{"formula": "TaV2", "space_group": "Fd-3m", "property": "the elastic constants, and the bulk, shear and Young's moduli", "method": {"name": "small strains, starting from the crystal as relaxed in optB88-vdW", "program": "VASP 6.6.1", "run_in": "optB88-vdW", "as_run": ["VASP strained the relaxed crystal, in optB88-vdW."], "in_general": "The cell is strained slightly along each independent direction, its atoms are relaxed, and the elastic constants are read from the stresses, in the ground state's own method and magnetic order. The moduli are Hill's means for a dense polycrystal at 0 K. They say how a perfect crystal gives at first, and nothing of when it yields or breaks. Our DFT code, VASP or ABINIT gives the forces and stresses, and our own scripts fit the constants to them. Outside our DFT code they also relax the atoms, and they correct VASP's stress for its cutoff."}, "notes": ["VASP strained the relaxed crystal, in optB88-vdW."], "values": {"bulk_modulus_in_GPa": 200, "shear_modulus_in_GPa": 32, "Young's_modulus_in_GPa": 92}, "structure": {"origin_choice": 2, "cell": {"a": 7.107}, "sites": [["Ta", "8a", 0.125, 0.125, 0.125], ["V", "16d", 0.5, 0.5, 0.5]], "relaxed_in": "optB88-vdW", "starting_structure": "a measured one from the Crystallography Open Database"}, "notes_on_the_results": {"notes": ["Elastic constants in GPa (atoms relaxed under strains of about 2%): C₁₁ = 253, C₁₂ = 174, C₄₄ = 28.0.", "A polycrystal, by Hill's mean: bulk modulus 200 GPa, shear modulus 32.2 GPa, Young's modulus 91.6 GPa, Poisson's ratio 0.42."]}, "run_times": {"this_calculation": ["The learned potential PET-OMat, finite-difference Hessian to precondition DFT's relaxation, 2 runs (6 atoms): 6 to 7 s each on 4 vCPUs (Intel Xeon).", "VASP, optB88-vdW relaxation in a fixed cell for the elastic constants, 2 runs (6 atoms, 14×14×14 k-mesh, 2 steps): 7.2 to 10 min each on 16 vCPUs.", "Together these used 4.7 vCPU-hours."]}}